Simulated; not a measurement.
{"formula": "PdAlTe4", "space_group": "C2/m", "property": "optical response and colour of a metal", "method": {"name": "r²SCAN+rVV10", "program": "dft", "known_error": "In our tests on 21 metals, its reflectance near 633 nm missed the measured one by 4 percentage points in the median, but by 19 to 28 in copper, TiN and AuAl₂, and in an earlier test by 38 in VN."}, "notes": ["The spectrum is that of independent particles, without local fields or spin–orbit coupling. The free electrons' damping isn't calculated, but taken as 0.1 eV. The transitions between bands are smeared by 0.1 eV, and their lifetimes, which would smooth peaks and dips, are left out.", "A reflectance is a flat surface's at normal incidence, and the colour is that of its mirror reflection in daylight. They and ε are means over polarisations. The film is free-standing and has that mean ε, and the sunlight is AM1.5G. The sphere is far smaller than the wavelength, and a value for a range is a mean over photon energy.", "Local fields would change ε most for light polarised perpendicular to its layers.", "The lowest plasmon is taken as the first energy at which ε₁ rises through zero with an ε₂ under 2, or under 5 if that zero is sharp. The strongest peak of energy loss can lie far higher. Over 8 eV ε₁ often grazes zero, so the plasmon can be many eV wide, and another zero could have counted. Its energy hasn't been tested against measurement."], "values": {"unscreened_plasma_energy_of_free_electrons_eV": 3.7, "least_unscreened_plasma_energy_over_polarisations_eV": 2.66, "polarisation_of_plasmon_and_onset": "in the direction in which the crystal conducts best", "lowest_plasmon_eV": 17.27, "interband_onset_eV": null, "reflectance_percent": {"450 nm": 47, "550 nm": 63, "633 nm": 69, "650 nm": 69}, "permittivity_at_633_nm": {"ε1": -13, "ε2": 20}, "interband_ε2": {"0.5 eV": 60, "0.75 eV": 54, "1 eV": 36, "1.25 eV": 31, "1.5 eV": 29, "2 eV": 19, "3 eV": 8.3, "5 eV": 7.2}, "plasmonic_quality_−ε1/ε2_at_633_nm": 0.62, "colour_CIELAB": {"L*": 84, "a*": -1, "b*": 15, "C*": 15}, "sunlight_absorbed_by_an_opaque_piece_percent": 38, "daylight_through_a_10_nm_film_percent": 30, "width_of_hyperbolic_range_eV": 0.0, "absorption_of_a_small_sphere_in_water_um2_per_um3": {"400 to 700 nm": 24, "700 to 1350 nm": 4.0}, "mean_interband_ε2_from_800_to_2500_nm": 41}, "structure": {"cell": {"a": 12.806, "b": 4.058, "c": 6.938, "beta": 120.79}, "sites": [["Pd", "2a", 0, 0, 0], ["Al", "2d", 0, 0.5, 0.5], ["Te", "4i", 0.1316, 0, 0.4505], ["Te", "4i", 0.3679, 0, 0.0366]], "relaxed_in": "r²SCAN+rVV10", "starting_structure": "a calculated one from the Alexandria database"}, "ground_state": {"method": "r²SCAN+rVV10", "program": "dft", "energy_above_hull_meV_per_atom": 59, "magnetic_order": "none"}, "notes_on_the_results": {"notes": ["The free electrons' plasma energy is 3.70 eV (4.3 at 4° from a, 4.0 along b and 2.7 nearly perpendicular to the ab plane). The plasmon is given for light polarised in the direction in which the crystal conducts best. That polarisation's ε₁ first rises through zero at 4.70 eV, but with an ε₂ of 5.8 that is too damped to count as a plasmon. The lowest zero that is sharp, or has little loss, is the plasmon at 17.27 eV.", "Up to 8 eV, the mean ε₂ of the transitions between bands has a local peak of 8.1 at 5.3 eV. For light polarised in the direction in which the crystal conducts best, the ε₂ of the transitions between bands is already over 1 at 0.3 eV, the lowest energy that is looked at, so no onset is given. A clear window, in which it stays under 1 just above the plasmon, is looked for only where the plasmon lies under 5 eV.", "At 633 nm, depending on the polarisation, the reflectance runs from 64 to 74%, a contrast of 10 points.", "The absorption of a small sphere of it in water has no strong, clear peak between 0.5 and 5 eV, but rises to 51 μm² per μm³ by 5 eV. The sphere's plasmon needs ε₁ near −3.5 and a small ε₂.", "From 2.96 eV to 5.90 eV, ε₁ is negative for one polarisation and positive for another, and that is the widest of several such stretches. But to count as hyperbolic it has to be larger in size than ε₂ in both, and no such range is 0.05 eV wide. Within that stretch it comes nearest at 4.33 eV, where ε is −2.2 + 5.2i perpendicular to the bc plane and 2.3 + 5.5i along c."]}, "run_times": {"this_property": ["r²SCAN+rVV10 single point with independent-particle optics (6 atoms, 384 k-points, 96-point k-mesh for the optics, 93 bands, k·p interpolation between the k-points): 1.7 min on 4 vCPUs (Intel Xeon)."]}}